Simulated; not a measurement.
{"formula": "Au3NbTe4", "space_group": "P-43m", "property": "effective masses", "method": {"name": "r²SCAN+rVV10 without spin–orbit coupling or phonons, as the bare bands' conductivity masses, averaged over each edge's carriers at 300 K", "program": "The DFT code and BoltzTraP2 26.3.1", "known_error": "In our tests against HSE06 with spin–orbit coupling, r²SCAN's mean masses were 8% off for the electrons of 12 semiconductors and 13% off for the holes of nine, which were mostly too light."}, "notes": ["The distance to the next band is the least at one k-point, among the states within 0.1 eV of the edge.", "Spin–orbit coupling on its heavy atoms can change the masses markedly.", "Spin–orbit coupling splits a degenerate valence top, and in our tests on nine cubic crystals made the holes' density-of-states mass 1.8 times lighter.", "Coordinates of k are in the reciprocal axes of the conventional cell.", "The remaining notes are on the crystal's structure and ground state.", "Without spin–orbit coupling, a narrow gap in r²SCAN+rVV10 of a compound of Sb, Te, Hg or Tl can be too wide as well as too narrow."], "structure": {"cell": {"a": 6.209}, "sites": [["Au", "3c", 0, 0.5, 0.5], ["Nb", "1b", 0.5, 0.5, 0.5], ["Te", "4e", 0.2462, 0.2462, 0.2462]], "relaxed_in": "r²SCAN+rVV10", "starting_structure": "a calculated one from the Alexandria database"}, "values": {"electron_mass_mₑ": 1.2, "electron_density_of_states_mass_mₑ": 5.4, "effective_density_of_conduction_states_at_300_K_per_cm3": 3.2e+20, "conduction_bottom_at": "near k = (0.5, 0.46, 0.21)", "distance_to_the_next_conduction_band_eV": 0.11, "hole_mass_mₑ": 0.46, "hole_density_of_states_mass_mₑ": 0.91, "effective_density_of_valence_states_at_300_K_per_cm3": 2.2e+19, "valence_top_at": "R", "distance_to_the_next_valence_band_eV": 0.0}, "ground_state": {"method": "r²SCAN+rVV10", "program": "dft", "energy_above_hull_meV_per_atom": 1, "magnetic_order": "none"}, "notes_on_the_results": {"notes": ["Three bands meet at the valence top."]}, "run_times": {"this_property": ["r²SCAN+rVV10 single point with band energies, 2 runs (8 atoms, 54 k-points): 9 s (bands at 1 k-point) and 13 s (bands at 19 k-points) on 4 vCPUs (AMD EPYC).", "r²SCAN+rVV10 single point with band energies, 5 runs (8 atoms, 54 k-points): from 10 s (bands at 150 k-points) to 23 s (bands at 320 k-points) on 16 vCPUs (AMD EPYC), summing to 88 s.", "BoltzTraP2, band interpolation and Boltzmann transport (8 atoms, 9 bands, 484 irreducible k-points): 11 s on 4 vCPUs (AMD EPYC).", "Together these used 26 vCPU-minutes."]}}